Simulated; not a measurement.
{"formula": "Zr2Au", "space_group": "C2/m", "property": "Mössbauer parameters", "of": {"nucleus": "197Au"}, "method": {"name": "r²SCAN", "program": "dft", "known_error": "Those of linear gold(I) were 11 to 38% too small, and those of square-planar gold(III) up to 1.9 mm/s off, most of all where the measured one is near zero."}, "notes": ["Spin–orbit coupling is left out, which can move the gradients at and beside Au. In our tests it moved some heavy elements' by next to nothing, and Bi's in Bi₂Se₃ by over half.", "The line was fitted to shifts from −1.47 to +2.45 mm/s, so one outside that range may be further off."], "values": {"sites": {"Au": {"isomer_shift_mm_per_s": null, "quadrupole_splitting_mm_per_s": -2.33, "Vzz_1e21_V_per_m2": -20.4, "asymmetry": 0.68, "Vzz_axis": "at 74° to its shortest bond (to Zr)"}}}, "structure": {"cell": {"a": 12.195, "b": 3.367, "c": 6.368, "beta": 104.87}, "sites": [["Zr", "4i", 0.0195, 0, 0.2588], ["Zr", "4i", 0.3225, 0, 0.3789], ["Au", "4i", 0.3385, 0, 0.9296]], "relaxed_in": "r²SCAN", "starting_structure": "a calculated one from the Alexandria database"}, "ground_state": {"method": "r²SCAN", "program": "dft", "energy_above_hull_meV_per_atom": 78, "magnetic_order": "none"}, "notes_on_the_results": {"notes": ["The parameters are for atoms at rest. Velocities are for the γ ray of 77.3 keV. The splitting has the sign of eQVzz, for the ground level's tabulated quadrupole moment Q of +547 mb (Stone, IAEA, INDC(NDS)-0833, 2021).", "At Au the isomer shift comes out as +5.51 mm/s.", "By Löwdin's projections in the DFT code, Au's d orbitals hold 9.55 electrons, and dxy + dx²−y² − (dxz + dyz)/2 − dz² is +0.04, with z along the axis of Vzz. These counts move charge from anions to cations, so they compare only between sites with like neighbours, and to about 0.03 electron. A positive imbalance makes Vzz more positive, but uneven p orbitals, which aren't counted, often outweigh it.", "The isomer shift is against a source in Pt, from the density at the nucleus by a straight line that is fitted to the measured shifts of 12 sites. It misses those by nearly a fifth of their range, so the shift isn't given as a value.", "The remaining notes are on the crystal's structure and ground state.", "The crystal lies 78 meV per atom above another structure of this formula, a measured one (COD 1510330) in space group I4/mmm."]}, "run_times": {"this_property": ["r²SCAN single point with electric field gradients (6 atoms, 3,456 k-points): 24 s on 16 vCPUs (Intel Xeon).", "r²SCAN single point with electric field gradients on a coarser k-mesh as a check (6 atoms, 1,600 k-points): 1.9 min on 4 vCPUs (Intel Xeon).", "r²SCAN single point (6 atoms, 768 k-points): 56 s on 4 vCPUs (Intel Xeon).", "Together these used 18 vCPU-minutes."]}}